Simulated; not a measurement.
{"formula": "Tl2PbS2", "space_group": "P-3m1", "property": "orbital make-up of the electronic states", "method": {"name": "r²SCAN+rVV10, with Löwdin's projections of the states", "program": "our DFT code", "known_error": "In our tests on 61 crystals, our DFT code and VASP agreed within 0.05 eV on a centre and 1 point on a share nine times in ten, but another choice of orbitals often changes a share by 10 to 60% of itself, and typically moves a centre by 0.1 eV, or by 0.3 for an early metal's d and 0.7 for a metal's p."}, "notes": ["Our DFT code projects the states on free atoms' orbitals, made orthogonal by Löwdin's method, and our own script averages over energy, so counts and shares are approximate.", "A shell's centre is the mean energy of the middle 80% of its filled states, over all its element's atoms, and its marks are the means around their 10% and 90% points. Its count includes its share of the bonds, so a formally empty shell has one too.", "Energies are from the Fermi level, and states are counted down to −17 eV. A shell may have gaps between its marks, so its centre is a mean and needn't be a level. Weight in a distant band can pull a mark far out, and the centre too.", "Densities of states are of both spins, and are converged to about 5%, except beside narrow peaks and in dips. Those at the Fermi level are averaged over about 0.1 eV, so beside a steep edge they take in its tail.", "The rest of the states lies in shells that aren't named, such as most elements' outer s, or in no orbital, as between the atoms.", "These states are calculated without spin–orbit coupling, which would split Pb 6p and Tl 6p."], "caution": "The crystal's structure or ground state is in some doubt; see the notes after the results.", "values": {"filled_shells": {"Tl 6s": {"electrons_per_atom": 1.7, "centre_eV": -5.5, "lower_mark_eV": -7.3, "upper_mark_eV": -1.7}, "Tl 6p": {"electrons_per_atom": 1.1, "centre_eV": null, "lower_mark_eV": null, "upper_mark_eV": -1.6}, "Pb 6s": {"electrons_per_atom": 1.9, "centre_eV": -7.63, "lower_mark_eV": -9.9, "upper_mark_eV": -1.7}, "Pb 6p": {"electrons_per_atom": 1.5, "centre_eV": null, "lower_mark_eV": null, "upper_mark_eV": -2.3}, "S 3p": {"electrons_per_atom": 4.6, "centre_eV": -3.06, "lower_mark_eV": -6.4, "upper_mark_eV": -1.5}}, "states_at_the_fermi_level_per_eV_per_atom": 0.008, "mean_states_per_eV_per_atom_in_ranges_from_the_fermi_level": {"−1.5 to 0 eV": 0.23, "−0.3 to 0 eV": 0.008, "0 to 0.3 eV": 0.019, "0 to 1.5 eV": 0.23}, "shares_at_the_fermi_level_percent": {"Tl 6p": 35, "S 3p": 24, "Pb 6p": 14, "Tl 6s": 10, "Pb 6s": 4, "the rest": 13}, "states_at_the_fermi_level_per_eV_per_atom_of_its_element": {"Tl 6s": 0.002, "Tl 6p": 0.007, "Pb 6s": 0.002, "Pb 6p": 0.005, "S 3p": 0.005}}, "structure": {"cell": {"a": 4.147, "c": 9.602}, "sites": [["Tl", "2d", "1/3", "2/3", 0.3543], ["Pb", "1a", 0, 0, 0], ["S", "2d", "1/3", "2/3", 0.8198]], "relaxed_in": "r²SCAN+rVV10", "starting_structure": "a calculated one from the Open Quantum Materials Database"}, "ground_state": {"method": "r²SCAN+rVV10", "program": "our DFT code", "energy_above_hull_meV_per_atom": 6, "magnetic_order": "none"}, "notes_on_the_results": {"notes": ["Part of Tl 6p lies far down, among the s bands, which pull its lower mark down to −13.0 eV, and can pull its centre too, which comes out at −4.65 eV, so neither is given as a value.", "Part of Pb 6p lies far down, among the s bands, which pull its lower mark down to −13.2 eV, and can pull its centre too, which comes out at −4.86 eV, so neither is given as a value.", "Within 1.5 eV of the Fermi level the density of states, per eV and atom and averaged over about 0.1 eV, is highest (0.60) at the lower end of that range. Within 1.5 eV of the Fermi level it is lowest (0.003) at −0.05 eV.", "The remaining notes are on the crystal's structure and ground state.", "The ground state's bands, in r²SCAN+rVV10, touch or overlap only slightly, and that functional can close a real gap."]}, "run_times": {"this_property": ["Our DFT code, r²SCAN+rVV10 single point with density of states (5 atoms, 192 k-points, 2,268-point k-mesh for the density of states): 7 s on 16 vCPUs (AMD EPYC)."]}}